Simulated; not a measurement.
{"formula": "TiTeSe", "space_group": "P2/m", "property": "plasma frequency and Fermi velocity", "method": {"name": "r²SCAN+rVV10", "program": "The DFT code and BoltzTraP2 26.3.1", "known_error": "In our tests on 28 metals, its plasma frequencies missed the measured ones by 13% in the median and were mostly too high, most of all in the magnets Fe and FeSn, at 1.7 and 2.6 times the measured."}, "notes": ["BoltzTraP2 interpolated the bands from 1007 irreducible k-points. The sums over the Fermi surface are at 300 K, without spin–orbit coupling. The plasma frequency is Drude's, unscreened. All electrons are taken to have one mean free path λ, which isn't calculated. Correlations that make electrons heavier are left out."], "values": {"plasma_frequency_eV": 1.7, "rms_fermi_velocity_1e5_m_per_s": 3.05, "resistivity_times_mean_free_path_1e-16_ohm_m2": 56.3, "lowest_plasma_frequency_eV": 0.85, "highest_plasma_frequency_eV": 2.06, "resistivity_times_mean_free_path_along_best_axis_1e-16_ohm_m2": 39.6, "resistivity_times_mean_free_path_along_worst_axis_1e-16_ohm_m2": 161}, "structure": {"cell": {"a": 6.34, "b": 3.62, "c": 6.501, "beta": 92.4}, "sites": [["Ti", "1a", 0, 0, 0], ["Ti", "1e", 0.5, 0.5, 0], ["Te", "2m", 0.3206, 0, 0.7246], ["Se", "2n", 0.1777, 0.5, 0.2244]], "relaxed_in": "r²SCAN+rVV10", "starting_structure": "a calculated one from the Open Quantum Materials Database"}, "ground_state": {"method": "r²SCAN+rVV10", "program": "dft", "energy_above_hull_meV_per_atom": 15, "magnetic_order": "none"}, "notes_on_the_results": {"notes": ["The plasma frequency is 2.06 eV at 3° from a, 1.93 along b and 0.85 at 3° from the normal to the ab plane, with a root mean square of 1.70. On their own k-mesh, these sums have 0.30 states per eV and atom at the Fermi level.", "The resistivity times λ is 39.6 × 10⁻¹⁶ Ω m² at 2° from a, 45.8 along b and 161 at 2° from the normal to the ab plane, with a harmonic mean of 56.3.", "The remaining notes are on the crystal's structure and ground state.", "The crystal lies 15 meV per atom above another structure of this formula, one from the Materials Project in space group P3m1."]}, "run_times": {"this_property": ["r²SCAN+rVV10 single point with band energies, 5 runs (6 atoms, 288 k-points): from 10 s (bands at 396 k-points) to 23 s (bands at 1,007 k-points) on 16 vCPUs (Intel Xeon), summing to 76 s.", "BoltzTraP2, band interpolation and Boltzmann transport, 3 runs (6 atoms, 5 bands): from 5 s (145 irreducible k-points) to 10 s (1,007 irreducible k-points) on 4 vCPUs (AMD EPYC), summing to 21 s.", "Together these used 22 vCPU-minutes."]}}